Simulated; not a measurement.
{"formula": "Ti5Zn2C3", "space_group": "R-3m", "property": "orbital make-up of the electronic states", "method": {"name": "r²SCAN, with Löwdin's projections of the states", "program": "our DFT code", "known_error": "In our tests on 61 crystals, our DFT code and VASP agreed within 0.05 eV on a centre and 1 point on a share nine times in ten, but another choice of orbitals often changes a share by 10 to 60% of itself, and typically moves a centre by 0.1 eV, or by 0.3 for an early metal's d and 0.7 for a metal's p."}, "notes": ["Our DFT code projects the states on free atoms' orbitals, made orthogonal by Löwdin's method, and our own script averages over energy, so counts and shares are approximate.", "A shell's centre is the mean energy of the middle 80% of its filled states, over all its element's atoms, and its marks are the means around their 10% and 90% points. Its count includes its share of the bonds, so a formally empty shell has one too.", "In our tests against measurement (in arXiv:1505.05245 and arXiv:2007.11150), r²SCAN put the d states of Zn and Cd 1.6 to 3.2 eV too high.", "Energies are from the Fermi level, and states are counted down to −17 eV. A shell may have gaps between its marks, so its centre is a mean and needn't be a level. Weight in a distant band can pull a mark far out, and the centre too.", "Densities of states are of both spins, and are converged to about 5%, except beside narrow peaks and in dips. Those at the Fermi level are averaged over about 0.1 eV, so beside a steep edge they take in its tail.", "The rest of the states lies in shells that aren't named, such as most elements' outer s, or in no orbital, as between the atoms. Most metals' empty p shells aren't projected on, so their neighbours' counts and shares take in part of that weight."], "values": {"filled_shells": {"Ti 3d": {"electrons_per_atom": 2.8, "centre_eV": -2.3, "lower_mark_eV": null, "upper_mark_eV": -0.3}, "Zn 3d": {"electrons_per_atom": 10.0, "centre_eV": -6.82, "lower_mark_eV": -7.0, "upper_mark_eV": -6.6}, "C 2p": {"electrons_per_atom": 3.4, "centre_eV": -3.34, "lower_mark_eV": -4.9, "upper_mark_eV": -2.1}}, "states_at_the_fermi_level_per_eV_per_atom": 0.39, "mean_states_per_eV_per_atom_in_ranges_from_the_fermi_level": {"−1.5 to 0 eV": 0.53, "−0.3 to 0 eV": 0.54, "0 to 0.3 eV": 0.4, "0 to 1.5 eV": 0.46}, "shares_at_the_fermi_level_percent": {"Ti 3d": 78, "C 2p": 5, "Zn 3d": 1, "the rest": 17}, "states_at_the_fermi_level_per_eV_per_atom_of_its_element": {"Ti 3d": 0.61, "Zn 3d": 0.014, "C 2p": 0.062}}, "structure": {"cell": {"a": 3.056, "c": 48.248}, "sites": [["Ti", "3a", 0, 0, 0], ["Ti", "6c", 0, 0, 0.1906], ["Ti", "6c", 0, 0, 0.284], ["Zn", "6c", 0, 0, 0.0962], ["C", "3b", 0, 0, 0.5], ["C", "6c", 0, 0, 0.3603]], "relaxed_in": "r²SCAN", "starting_structure": "a calculated one, made by putting other elements into a structure from the Materials Project or the Crystallography Open Database and relaxing it with the learned potential PET-OMat"}, "ground_state": {"method": "r²SCAN", "program": "our DFT code", "energy_above_hull_meV_per_atom": 44, "magnetic_order": "none"}, "notes_on_the_results": {"notes": ["Part of Ti 3d lies far down, among the s bands, which pull its lower mark down to −6.7 eV, so that isn't given as a value.", "Within 1.5 eV of the Fermi level the density of states, per eV and atom and averaged over about 0.1 eV, is highest (0.82) at −0.40 eV. It stays above half of that from −1.03 to −0.03 eV. Within 1.5 eV of the Fermi level it is lowest (0.049) at the lower end of that range."]}, "run_times": {"this_property": ["Our DFT code, r²SCAN single point with density of states (10 atoms, 13×13×13 k-mesh, 25×25×25 k-mesh for the density of states): 60 s on 16 vCPUs (AMD EPYC)."]}}